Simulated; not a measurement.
{"formula": "CrFe3B2", "space_group": "Fmm2", "property": "magnetocrystalline anisotropy and orbital moments", "method": {"name": "r²SCAN with spin–orbit coupling, in the projected form, by second variation, summed by tetrahedra, without the spins' canting", "program": "dft", "known_error": "On 20 ferromagnetic metals in our tests, given their measured structures and orders, it had the measured easy direction for 16 and the anisotropy constant within a factor of two for 10, but another order can reverse its sign. r²SCAN has no unique form for spins that can tilt. On 60 random magnets with small cells, in the DFT code but with smearing, older PAW data and coarser k-meshes, the spin–orbit part in its multicollinear form, which we trust less, differed from the projected form's by a median of 21%, and had the other sign for 6."}, "notes": ["The anisotropy field is 2K/M, the magnetic hardness is √(K/μ₀M²), and the bound on the energy product is for a coercivity as large as that field.", "The anisotropy is for 0 K, and includes the dipolar energy. We haven't tested the orbital moments against measurements.", "An element's sites are numbered as they come in the structure.", "The remaining notes are on the crystal's structure and ground state.", "r²SCAN puts the magnetic metals Cr, Fe and Co too low in energy beside many of their compounds, so one that has been made can seem unstable, most of all where that element is among its competing phases.", "r²SCAN can give a metal moments that are too large, or that the real one lacks, and can choose the wrong order."], "values": {"anisotropy_constant_MJ_per_m3": 0.19, "anisotropy_energy_meV_per_magnetic_atom": 0.016, "easy_axis": "a", "hard_axis": "b", "direction_is_clear_of_the_k_point_error": true, "anisotropy_field_T": 0.31, "magnetic_hardness_parameter": 0.32, "bound_on_the_energy_product_kJ_per_m3": 306, "spin_magnetisation_T": 1.54, "orbital_moments_μB": {"spins along a": {"Cr": 0.013, "Fe1": 0.058, "Fe2": 0.058}, "spins along c": {"Cr": 0.02, "Fe1": 0.058, "Fe2": 0.063}}}, "structure": {"cell": {"a": 4.225, "b": 7.243, "c": 7.203}, "sites": [["Cr", "4a", 0, 0, 0], ["Fe", "4a", 0, 0, 0.3356], ["Fe", "8c", 0, 0.1675, 0.6688], ["B", "8b", 0.25, 0.25, 0.42]], "relaxed_in": "r²SCAN", "starting_structure": "a calculated one from the Materials Project"}, "ground_state": {"method": "r²SCAN", "program": "dft", "energy_above_hull_meV_per_atom": 95, "magnetic_order": "ferromagnetic"}, "notes_on_the_results": {"notes": ["Spin–orbit coupling is added to the collinear state by second variation. In r²SCAN the spin moments within atomic spheres are Cr 0.55, Fe1 2.17, Fe2 2.47, B −0.13 μB. The magnetic atoms are taken to be those of Cr, Fe1 and Fe2.", "The easiest direction is a. Spins along c cost 0.0165 meV per magnetic atom more, and along b, the hardest, 0.0383. The barrier between the first two is K = 0.192 MJ/m³, to within about 0.074 from the k-points and how they are summed.", "In meV per magnetic atom, the energy along c less that along a is made of −0.0122 from spin–orbit coupling in second variation with smearing, +0.0128 from removing the smearing and +0.0159 from the dipolar fields between the atoms (without a sample's shape). Half the change in each element's spin–orbit energy is Cr +0.0129, Fe −0.0258, B −0.0001. That splits what two elements cause together equally between them, and would add up to the first part if second order were exact. The shares leave out what removing the smearing adds, so they are at best a rough guide to which element causes the anisotropy.", "Orbital moments are means over a site's atoms, projected on orthogonalised (Löwdin) atomic orbitals, in second variation, and positive where parallel to the atom's spin.", "The dipolar part is summed over the spin density of the run without spin–orbit coupling. It leaves out each atom's field on itself, taking an atom to be all the points that lie nearest to it. With touching spheres as the atoms, it would be +0.0156 meV per magnetic atom, in place of +0.0159.", "In its projected form, r²SCAN sees the spin density only along the direction that is being tested, so a tilt of the spins away from that direction has no exchange field. Symmetry lets the spins cant when they lie along some of these directions. The projected form leaves out the energy of that canting, which can exceed the whole anisotropy, and reverse its sign.", "The finest k-mesh has 19,683 points. The directions' energies are summed on it by tetrahedra, which have no smearing but converge more slowly with the k-mesh. The density, the spin and orbital moments and the elements' shares have a Gaussian smearing of 0.1 eV. The PAW data and the cutoff, of 561 eV, are the defaults of the DFT code."]}, "run_times": {"this_property": ["r²SCAN single point (6 atoms, 9×9×9 k-mesh, spin-polarised): 32 s on 4 vCPUs (Intel Xeon).", "NumPy and SciPy, dipolar sum over the spin density: 3 s on 4 vCPUs (Intel Xeon).", "r²SCAN single point with force-theorem magnetic anisotropy, continued from the converged state, 2 runs (6 atoms, 9×9×9 k-mesh, spin-polarised): 4.2 min (18×18×18 k-mesh for the non-self-consistent bands) and 9.8 min (27×27×27 k-mesh for the non-self-consistent bands) on 4 vCPUs (Intel Xeon).", "Together these used 59 vCPU-minutes."]}}